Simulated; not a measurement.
{"formula": "ScCo2Si4", "space_group": "Pnma", "property": "Bader charges", "method": {"name": "r²SCAN, with Bader's analysis of the density", "program": "our DFT code", "known_error": "In our tests on over 100 crystals, our DFT code's and VASP's mean charges of an element differed by 0.01 e in the median, and by about 0.3 e at most, in perchlorates, where our DFT code's match a calculation with all the electrons."}, "notes": ["Sites are numbered by element in the order of the structure's list, and are given only where an element's atoms differ by 0.05 e or more.", "A Bader charge is not an oxidation state: in a salt it's usually smaller, and in an alloy it also counts how the atoms share the space.", "Our own script averages the atoms' charges, and gives any maximum of the density on a bond between two like atoms of a non-metal or metalloid to those atoms.", "Electrons between the atoms, as in an electride, count as an atom's unless the density has a maximum there.", "The remaining notes are on the crystal's structure and ground state.", "r²SCAN puts the magnetic metals Cr, Fe and Co too low in energy beside many of their compounds, so one that has been made can seem unstable, most of all where that element is among its competing phases."], "values": {"mean_charges_e": {"Sc": 1.52, "Co": -1.08, "Si": 0.16}, "charges_of_unlike_sites_e": {"Si1": 0.53, "Si2": -0.02, "Si3": 0.17, "Si4": -0.03}, "mean_basin_volumes_Å3": {"Sc": 9.9, "Co": 13.6, "Si": 13.4}}, "structure": {"cell": {"a": 15.551, "b": 3.8, "c": 6.135}, "sites": [["Sc", "4c", 0.1416, 0.25, 0.0026], ["Co", "4c", 0.2131, 0.25, 0.4734], ["Co", "4c", 0.4657, 0.25, 0.2492], ["Si", "4c", 0.065, 0.25, 0.5316], ["Si", "4c", 0.3001, 0.25, 0.7734], ["Si", "4c", 0.3184, 0.25, 0.1807], ["Si", "4c", 0.4705, 0.25, 0.6276]], "relaxed_in": "r²SCAN", "starting_structure": "a calculated one from the Alexandria database"}, "ground_state": {"method": "r²SCAN", "program": "our DFT code", "energy_above_hull_meV_per_atom": 27, "magnetic_order": "none"}, "run_times": {"this_property": ["Our DFT code, r²SCAN single point with Bader charges (28 atoms, 264 k-points): 40 s on 16 vCPUs (AMD EPYC)."]}}